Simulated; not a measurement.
{"series": "The inclusion of four cubically stacked layers on (0 0 0 1) in hcp crystals", "what_changes": "the crystal", "about": "These values are gathered from the members' own records, and the series may have further members that aren't given here. A pair of members is compared in the methods that have both. The methods disagree on it if two put it in opposite orders, each by more than any stated margin, and it's otherwise too close to tell if one is within that margin. Signs are counted likewise. A percentage is null where the mean size is within the margin. Agreement between methods doesn't show that they're right.", "quantities": [{"quantity": "the fault's energy, in mJ/m²", "methods_and_checks": [{"for": ["Be", "Mg", "Sc", "Ti", "Zn", "Y", "Zr", "Ru", "Cd", "Hf", "Re", "Os"], "about": "r²SCAN relaxed a member in the DFT code, with plane waves and PAW, and any other functional is a single point on that structure, scaled to its own volume but for HSE06 and TASK. Against measured intrinsic faults in eight fcc metals, three of them from compilations, the median error was 7% (11 mJ/m²) in r²SCAN, 9% in PBEsol and 21% in RPBE. Other stackings weren't checked, nor any hcp metal but Co."}, {"for": ["Co"], "about": "Against measured intrinsic faults in eight fcc metals, three of them from compilations, the median error was 7% (11 mJ/m²) in r²SCAN, 9% in PBEsol and 21% in RPBE. Other stackings weren't checked, nor any hcp metal but Co."}], "members": [{"member": "Be", "r2SCAN": 1145.0, "PBEsol": 1074.0, "RPBE": 1093.0, "LDA": 1065.0}, {"member": "Mg", "r2SCAN": 111.0, "PBEsol": 80.0, "RPBE": 73.9, "LDA": 82.7}, {"member": "Sc", "r2SCAN": 403.0, "PBEsol": 353.0, "RPBE": 343.0, "LDA": 318.0}, {"member": "Ti", "r2SCAN": 653.0, "PBEsol": 572.0, "RPBE": 548.0, "LDA": 562.0}, {"member": "Co"}, {"member": "Zn", "r2SCAN": 258.0, "PBEsol": 269.0, "RPBE": 167.0, "LDA": 280.0}, {"member": "Y", "r2SCAN": 297.0, "PBEsol": 145.0, "RPBE": 221.0, "LDA": 75.9}, {"member": "Zr", "r2SCAN": 483.0, "PBEsol": 337.0, "RPBE": 382.0, "LDA": 294.0}, {"member": "Ru", "r2SCAN": 1347.0, "PBEsol": 1318.0, "RPBE": 1183.0, "LDA": 1361.0}, {"member": "Cd", "r2SCAN": 120.0, "PBEsol": 134.0, "RPBE": 46.0, "LDA": 146.0}, {"member": "Hf", "r2SCAN": 665.0, "PBEsol": 593.0, "RPBE": 560.0, "LDA": 589.0}, {"member": "Re", "r2SCAN": 475.0, "PBEsol": 521.0, "RPBE": 468.0, "LDA": 553.0}, {"member": "Os", "r2SCAN": 1642.0, "PBEsol": 1566.0, "RPBE": 1455.0, "LDA": 1593.0}]}]}